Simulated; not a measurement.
{"formula": "KNa2TlCl6", "space_group": "R3", "property": "electric field gradients and quadrupole couplings", "method": {"name": "r²SCAN+rVV10", "program": "dft", "known_error": "In our tests on 74 crystals, 83 quadrupole couplings of various elements lay typically 10% from the measured ones, and within 25% four times in five, though small ones can be far off."}, "notes": ["The gradients are for atoms at rest. Vzz is the tensor's principal value of largest size. A coupling is the size of eQVzz/h, for the isotope's tabulated quadrupole moment Q (Stone, IAEA, INDC(NDS)-0833, 2021). A site's number counts its element's sites in the structure's order.", "Spin–orbit coupling is left out, which can move the gradients at and beside Tl. In our tests it moved some heavy elements' by next to nothing, and Bi's in Bi₂Se₃ by over half.", "We haven't compared a gradient at Tl with measurement, so the known error doesn't cover it.", "The remaining notes are on the crystal's structure and ground state.", "The gap of a halide in r²SCAN+rVV10 is typically 25 to 35% too narrow, by our tests."], "values": {"sites": {"K": {"Vzz_1e21_V_per_m2": 0.94, "asymmetry": 0.0, "isotope": "39K", "quadrupole_coupling_size_MHz": 1.38, "highest_NQR_line_MHz": 0.689}, "Na1": {"Vzz_1e21_V_per_m2": 0.23, "asymmetry": 0.0, "isotope": "23Na", "quadrupole_coupling_size_MHz": 0.587, "highest_NQR_line_MHz": 0.293}, "Na2": {"Vzz_1e21_V_per_m2": -0.019, "asymmetry": 0.0, "isotope": "23Na", "quadrupole_coupling_size_MHz": 0.048, "highest_NQR_line_MHz": 0.024}, "Tl": {"Vzz_1e21_V_per_m2": -0.92, "asymmetry": 0.0}, "Cl1": {"Vzz_1e21_V_per_m2": 14.0, "asymmetry": 0.23, "Vzz_axis": "towards a neighbouring Tl", "isotope": "35Cl", "quadrupole_coupling_size_MHz": 27.7, "highest_NQR_line_MHz": 14.0}, "Cl2": {"Vzz_1e21_V_per_m2": 11.7, "asymmetry": 0.25, "Vzz_axis": "towards a neighbouring Tl", "isotope": "35Cl", "quadrupole_coupling_size_MHz": 23.0, "highest_NQR_line_MHz": 11.6}}}, "structure": {"cell": {"a": 7.011, "c": 19.037}, "sites": [["K", "3a", 0, 0, 0], ["Na", "3a", 0, 0, 0.1986], ["Na", "3a", 0, 0, 0.7131], ["Tl", "3a", 0, 0, 0.5194], ["Cl", "9b", 0.0233, 0.3447, 0.1142], ["Cl", "9b", 0.0722, 0.715, 0.274]], "relaxed_in": "r²SCAN+rVV10", "starting_structure": "a calculated one from the Alexandria database"}, "ground_state": {"method": "r²SCAN+rVV10", "program": "dft", "energy_above_hull_meV_per_atom": 25, "magnetic_order": "none"}, "notes_on_the_results": {"notes": ["By Löwdin's projections, Cl1's p orbital along the axis of Vzz holds 1.69 electrons, and the two across it 1.94 each on average; Cl2's p orbital along the axis of Vzz holds 1.71 electrons, and the two across it 1.94 each on average. These counts move charge from anions to cations, so they compare only between sites with like neighbours, and to about 0.03 electron. In our tests such counts followed large changes of a gradient, but not always those of about 10%."]}, "run_times": {"this_property": ["r²SCAN+rVV10 single point with electric field gradients (10 atoms, 162 k-points): 29 s on 4 vCPUs (Intel Xeon).", "r²SCAN+rVV10 single point (10 atoms, 162 k-points): 51 s on 4 vCPUs (Intel Xeon).", "Together these used 5.3 vCPU-minutes."]}}